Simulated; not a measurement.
{"formula": "NiInF6", "space_group": "P-1", "property": "lattice thermal conductivity", "of": {"temperature_K": 600}, "method": {"name": "the phonons' Boltzmann equation with three-phonon, four-phonon and isotope scattering but none by spins, and wave-like tunnelling between branches, on forces from r²SCAN+U", "program": "The DFT code, phono3py 4.13 and FourPhonon 1.3, with our own scripts for the force constants", "known_error": "In our test of r²SCAN near 300 K on 7 crystals with such strongly damped phonons, it was typically a factor of 1.4 from the measured value, and mostly too low. None of those was a metal or a magnet, or held hydrogen."}, "notes": ["The crystal is taken as perfectly ordered, and any mixing of its elements on one kind of site, as in a solid solution, would usually lower the conductivity, and greatly if their masses differ widely.", "The conductivity is a mean over directions, for the perfect lattice as it is at 0 K, whether or not that survives to this temperature.", "The force constants were fitted to the forces in 178 randomly displaced supercells, with Born charges found by perturbation theory with PBEsol+U, on the crystal as relaxed in that, with a U of 6.2 eV on Ni.", "The forces are those of the ferromagnetic state that was calculated, at 0 K. Heat that the spins carry is left out, and so is their scattering of phonons. That scattering would lower the lattice's part, above all where the spins are disordered. In our test at 300 K, MnF₂, MnO and MnTe, and NiO and Fe₂O₃ with a U, came out at 0.7 to 1.4 times their measured conductivities, but Cr₂O₃ at 3.4 times.", "The strongest bonds set the cubic forces' share, which says little of a loosely held atom.", "The carriers' medians are weighted by the heat that each mode carries, and that of the free path needn't be the product of the other two. These medians follow whichever modes still carry the heat, so more scattering can raise them.", "Branches are counted from the lowest at each wavevector.", "The phonons' mesh has 1,331 wavevectors, and a listed mode's share of the heat is that of all its equivalent wavevectors together. The modes nearest Γ also stand for the longer waves that the mesh misses, so their shares, and those of the lowest frequencies, depend on the mesh. The four-phonon rates are sampled at random, so the lifetime and share of a mode that is scattered mostly that way can be far off.", "Tunnelling between branches is in the conductivity, and is left out of the shares of the heat and of the medians.", "An element's sites are numbered in the order in which the structure lists them.", "The heat capacity and the diffusivity too are the vibrations' alone.", "Wavevectors q are in the reciprocal axes of the conventional cell.", "The remaining notes are on the crystal's structure and ground state.", "In our tests on five chlorides and bromides, the gap in r²SCAN with a U was up to 1.5 eV too narrow. We have tested no fluoride, whose gap may be several eV too narrow.", "r²SCAN+U can choose the wrong magnetic order, or give one to a crystal that really has none.", "With a U, an order of the d orbitals can distort a crystal far more than it really does."], "caution": "Some of these results are doubtful; see the notes after them.", "values": {"conductivity_W_per_m_K": 2.6, "conductivity_by_axis_W_per_m_K": {"a": 2.3, "b": 2.5, "c": 2.8}, "principal_conductivities_W_per_m_K": [2.1, 2.5, 3.2], "isotopically_pure_conductivity_W_per_m_K": 2.6, "conductivity_in_100_nm_grains_W_per_m_K": 2.3, "conductivity_by_axis_within_one_100_nm_grain_W_per_m_K": {"a": 2.0, "b": 2.2, "c": 2.4}, "frequency_below_which_heat_is_carried_in_100_nm_grains_cm-1": {"50%": 59, "90%": 172}, "percent_of_heat_by_the_lowest_three_branches_in_100_nm_grains": 83, "lattice_thermal_diffusivity_mm2_per_s": 0.83, "isochoric_heat_capacity_MJ_per_m3_K": 3.18, "heat_carriers": {"median_free_path_nm": 11, "median_speed_km_per_s": 2.9, "median_lifetime_ps": 3.5, "percent_of_heat_capacity_that_carries_half_the_heat": 1.1}, "frequency_below_which_heat_is_carried_cm-1": {"50%": 51, "90%": 158}, "percent_of_heat_by_frequency_cm-1": {"0 to 50": 48, "50 to 100": 36, "100 to 150": 5, "150 to 200": 4, "200 to 250": 1, "250 to 300": 1, "over 300": 5}, "percent_of_heat_by_branch": {"1": 34, "2": 32, "3": 19, "4": 1, "5": 1, "6": 2, "7 to 24": 10}, "modes_that_carry_the_most_heat": [{"branch": 3, "at": "q = (1/11, 0, 0)", "equivalent_wavevectors": 2, "frequency_cm-1": 28, "speed_km_per_s": 5.1, "lifetime_ps": 13, "percent_of_heat": 1.8}, {"branch": 2, "at": "q = (0, 1/11, 0)", "equivalent_wavevectors": 2, "frequency_cm-1": 23, "speed_km_per_s": 4.1, "lifetime_ps": 19, "percent_of_heat": 1.8}, {"branch": 3, "at": "q = (0, 1/11, 0)", "equivalent_wavevectors": 2, "frequency_cm-1": 27, "speed_km_per_s": 5.0, "lifetime_ps": 13, "percent_of_heat": 1.7}, {"branch": 3, "at": "q = (0, 0, 1/11)", "equivalent_wavevectors": 2, "frequency_cm-1": 31, "speed_km_per_s": 4.5, "lifetime_ps": 15, "percent_of_heat": 1.5}, {"branch": 1, "at": "q = (1/11, 1/11, 1/11)", "equivalent_wavevectors": 2, "frequency_cm-1": 21, "speed_km_per_s": 4.1, "lifetime_ps": 14, "percent_of_heat": 1.4}, {"branch": 1, "at": "q = (1/11, 0, 0)", "equivalent_wavevectors": 2, "frequency_cm-1": 20, "speed_km_per_s": 3.7, "lifetime_ps": 16, "percent_of_heat": 1.2}, {"branch": 1, "at": "q = (0, 1/11, 0)", "equivalent_wavevectors": 2, "frequency_cm-1": 21, "speed_km_per_s": 3.9, "lifetime_ps": 14, "percent_of_heat": 1.1}, {"branch": 2, "at": "q = (1/11, 1/11, 1/11)", "equivalent_wavevectors": 2, "frequency_cm-1": 25, "speed_km_per_s": 3.4, "lifetime_ps": 17, "percent_of_heat": 1.0}], "heat_capacity_weighted_anharmonic_linewidth_percent_of_frequency": 7.3, "cubic_forces_at_classical_thermal_displacements_percent_of_harmonic": 28, "four_phonon_percent_of_heat_carrying_phonons_scattering": 19, "tunnelling_percent_of_conductivity": 18}, "structure": {"cell": {"a": 4.911, "b": 4.969, "c": 5.35, "alpha": 64.76, "beta": 62.79, "gamma": 62.14}, "sites": [["Ni", "1a", 0, 0, 0], ["In", "1h", 0.5, 0.5, 0.5], ["F", "2i", 0.0807, 0.7732, 0.7678], ["F", "2i", 0.2385, 0.6139, 0.2445], ["F", "2i", 0.372, 0.0893, 0.765]], "relaxed_in": "r²SCAN+U (U = 2.4 eV on Ni)", "starting_structure": "a calculated one, made by putting other elements into a structure from the Materials Project or the Crystallography Open Database and relaxing it with the learned potential PET-OMat"}, "ground_state": {"method": "r²SCAN+U", "program": "dft", "energy_above_hull_meV_per_atom": 23, "magnetic_order": "ferromagnetic", "kind_of_order_is_decided_in_this_method": false}, "notes_on_the_results": {"notes": ["The direction of the lowest principal value lies 26° from a.", "The conductivity would be 20% higher without four-phonon scattering, and unchanged in the relaxation-time approximation.", "Our own correction for the longest sound waves, which phono3py's mesh samples poorly, gives 9% of the conductivity.", "The grains' walls are taken to scatter every phonon. The conductivity in grains includes 0.48 W/(m K) of tunnelling, which was calculated again with the walls' scattering added to the modes' widths. The values by axis within one grain include tunnelling.", "Tunnelling isn't calculated again for the mean values without four-phonon scattering and with one isotope of each element, but is held at 0.47 W/(m K).", "By the fitted force constants, the lowest optical mode at Γ is 139 cm⁻¹, with 100% of its kinetic energy on F (50% on F1 and 41% on F3); and the lowest mode of the waves that double the cell, at q = (1/2, 1/2, 0), is 61 cm⁻¹, with 45% of its kinetic energy on In, 35% on F (16% on F2 and 13% on F1) and 21% on Ni. A mode can be low because its atoms are heavy, so these shares needn't show which atom is held most loosely.", "At 600 K its phonons are strongly damped. Heat then also shifts their frequencies, which is left out, and can change the value by a third or more.", "A separate calculation of its harmonic spectrum, by frozen waves, found no imaginary mode at its own wavevectors.", "The remaining notes are on the crystal's structure and ground state.", "The crystal's relaxation began in space group R-3 with 8 atoms in the primitive cell, and didn't keep that symmetry.", "The magnetic order is undecided, since the lowest states are too close to rank with confidence.", "The gap depends on the order: in r²SCAN+U and on the same k-points, another state, with opposed spins and no net moment, has a gap that is 0.15 eV wider."]}, "run_times": {"this_property": ["Drawing of randomly displaced supercells: 2 s on 4 vCPUs (AMD EPYC).", "r²SCAN+U single point, 164 runs (spin-polarised): from 15 s (24 atoms, 24 k-points) to 2.4 min (40 atoms, 50 k-points) on 16 vCPUs (AMD EPYC), summing to 81 min.", "r²SCAN+U single point, 18 runs (24 atoms, 18 k-points, spin-polarised): 29 to 68 s each on 4 vCPUs (AMD EPYC), summing to 12 min.", "PBEsol+U single point, 4 runs (8 atoms, spin-polarised): from 10 s (48 k-points, light settings) to 16 s (100 k-points) on 4 vCPUs (AMD EPYC), summing to 50 s.", "PBEsol+U single point (8 atoms, 392 k-points, spin-polarised): 11 s on 16 vCPUs (AMD EPYC).", "PBEsol+U search for the lowest filling of the orbitals, 2 runs (8 atoms, 3×3×3 k-mesh, spin-polarised, light settings): 6 to 12 s each on 4 vCPUs (AMD EPYC).", "PBEsol+U relaxation (8 atoms, 100 k-points, spin-polarised, 8 steps): 12 s on 16 vCPUs (AMD EPYC).", "PBEsol+U single point with band energies, 3 runs (8 atoms, 392 k-points, spin-polarised): from 12 s (bands at 59 k-points) to 14 s (bands at 325 k-points) on 16 vCPUs (AMD EPYC), summing to 39 s.", "PBEsol+U DFPT permittivity and Born charges with their ground state (8 atoms, 240 k-points, further k-points of its own for the field's response, spin-polarised): 37 s on 16 vCPUs (AMD EPYC).", "phono3py and FourPhonon, phonon Boltzmann transport with three-phonon scattering and randomly sampled four-phonon processes, after a fit of force constants to given forces (8 atoms, 1,331 three-phonon q-points): 9.5 min on 16 vCPUs (AMD EPYC).", "Together these used 26 vCPU-hours."]}}